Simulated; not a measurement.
{"formula": "GaPO4", "space_group": "P3_121", "property": "Seebeck coefficient against doping and temperature", "of": {"carriers": "electrons"}, "method": {"name": "Boltzmann equation at a constant relaxation time, on HSE06's bands with spin–orbit coupling, as our own script fitted them to its levels and r²SCAN's", "program": "The DFT code and BoltzTraP2 26.3.1", "known_error": "In our only tests with gaps over 1 eV in r²SCAN, on three oxides and TiCoSb, whose gaps reach 2.2 eV, it fell short of all 14 measured coefficients, typically by a third. Our checks add no k-points between the lines that a note describes, so a value can occasionally be off by several times what they show, above all where many bands cross near an edge, as in a supercell."}, "notes": ["Each mass is that of one parabolic band with as many electrons and the same conductivity or Seebeck coefficient.", "The values without an axis are for grains of all orientations side by side.", "While one sign of carrier conducts, the coefficient depends on how the relaxation time changes with energy, and not on its length. The second set of values has scattering in proportion to the density of states, which in doped crystals missed measurements by more, nearly always falling short, and sometimes had the wrong sign.", "The highest power factor is sought among the dopings of 10¹⁷ to 10²¹ per cm³ that give the coefficient the carriers' own sign, and leave the Fermi level within 0.5 eV of the gap.", "Doping only moves the Fermi level in the static crystal's bands, which is crude at 10²¹ per cm³. Phonon drag and polarons are left out, and whether the crystal can be so doped or so heated isn't calculated.", "The remaining notes are on the crystal's structure and ground state.", "The gap in r²SCAN is typically 20 to 30% too narrow, by our tests."], "structure": {"cell": {"a": 4.904, "c": 11.082}, "sites": [["Ga", "3a", 0.4561, 0, "1/3"], ["P", "3b", 0.4559, 0, "5/6"], ["O", "6c", 0.0886, 0.6808, 0.2746], ["O", "6c", 0.1343, 0.7259, 0.7951]], "relaxed_in": "r²SCAN", "starting_structure": "a measured one from the Crystallography Open Database"}, "values": {"net_doping_per_cm3": [1e+18, 1e+19, 1e+20, 1e+21], "seebeck_coefficient_microvolt_per_K": {"300 K": [-403, -213, -68, null], "600 K": [-494, -298, -124, null], "900 K": [-547, -350, -166, null]}, "seebeck_coefficient_with_scattering_by_density_of_states_microvolt_per_K": {"300 K": [-359, -172, -44, null], "600 K": [-447, -253, -88, null], "900 K": [-498, -302, -124, null]}, "seebeck_coefficient_by_axis_microvolt_per_K": {"a": {"300 K": [-403, -212, -68, null], "600 K": [-493, -298, -124, null], "900 K": [-547, -350, -166, null]}, "c": {"300 K": [null, null, -68, null], "600 K": [-494, -298, -124, null], "900 K": [-547, -350, -166, null]}}, "conductivity_over_relaxation_time_1e18_per_ohm_m_s": {"300 K": [0.056, 0.56, 5.4, null], "600 K": [0.055, 0.54, 5.3, null], "900 K": [0.053, 0.53, 5.2, null]}, "conductivity_over_relaxation_time_by_axis_1e18_per_ohm_m_s": {"a": {"300 K": [0.055, 0.55, 5.3, null], "600 K": [0.054, 0.53, 5.2, null], "900 K": [0.052, 0.52, 5.1, null]}, "c": {"300 K": [null, null, 5.5, null], "600 K": [0.056, 0.56, 5.5, null], "900 K": [0.055, 0.55, 5.4, null]}}, "fermi_level_above_the_conduction_band_bottom_eV": {"300 K": [-0.05, 0.01, 0.15, null], "600 K": [-0.17, -0.04, 0.14, null], "900 K": [-0.3, -0.12, 0.11, null]}, "conductivity_mass_in_electron_masses": {"300 K": [0.5, 0.51, 0.52, null], "600 K": [0.52, 0.52, 0.53, null], "900 K": [0.53, 0.53, 0.54, null]}, "seebeck_mass_in_electron_masses": {"300 K": [0.5, 0.5, 0.5, null], "600 K": [0.5, 0.5, 0.51, null], "900 K": [0.5, 0.5, 0.51, null]}, "highest_power_factor_over_relaxation_time_1e10_W_per_m_K2_s": {"300 K": 2.9, "600 K": 8.1, "900 K": 15}, "doping_at_that_power_factor_per_cm3": {"300 K": 3e+19, "600 K": 9e+19, "900 K": 2e+20}, "seebeck_coefficient_at_that_power_factor_microvolt_per_K": {"300 K": -130, "600 K": -131, "900 K": -137}, "gap_of_these_bands_eV": 6.68}, "ground_state": {"method": "r²SCAN", "program": "dft", "energy_above_hull_meV_per_atom": 0, "magnetic_order": "none"}, "notes_on_the_results": {"notes": ["The bands are r²SCAN's, corrected by a fit to HSE06's own levels at 37 k-points. Near the edges the fit misses a point that is left out of it by about 2 meV, on average.", "The bands have a gap of 6.68 eV, against a gap of 5.41 eV in r²SCAN with spin–orbit coupling.", "Within 0.3 eV of their bottom, the conduction bands have minima at Γ (one valley).", "The sums count the calculated bands' states within 1.2 eV of the band edges, with BoltzTraP2's limit on the Fermi function's argument (fd._FD_XMAX) set to 60. For the second set, our script finds the mean squared velocity at each energy in bins of 0.005 meV, on up to eight randomly shifted k-meshes.", "BoltzTraP2 interpolated the bands from 205 k-points that symmetry leaves distinct, and misses further points near the edges by about 2 meV. The crystal's lattice planes lie up to 11.1 Å apart, so each k-point near a band edge was put on a line of 12 across the zone, at right angles to those planes. As a check, the sums were repeated with lines of half as many, and with a Fourier series that is smoother from one line to the next, each time with other random shifts. That changes the given tables of Seebeck coefficients and conductivities by 4% or less, with a coefficient's size taken as at least 86 μV/K and at most 500. Any that it changes by over 5%, or doesn't give, is null, as is an axis's coefficient wherever its conductivity is. So is any mass or power factor that rests on one, or itself changes by over 10%, or whose best doping isn't settled.", "A Seebeck coefficient is also null where the Fermi level would lie over 0.5 eV beyond the gap, which wasn't calculated."]}, "run_times": {"this_property": ["r²SCAN+SOC single point with band energies, 6 runs (18 atoms, 50 k-points): from 12 s (bands at 7 k-points) to 57 s (bands at 73 k-points) on 16 vCPUs, summing to 3.4 min.", "Gaussian-process model of a hybrid's correction to the bands, 3 runs: 1 to 2 s each on 4 vCPUs (Intel Xeon), summing to 4 s.", "HSE06+SOC single point with band energies, 3 runs (18 atoms, 36 k-points, light settings): from 3.3 min (bands at 9 k-points) to 5.8 min (bands at 12 k-points) on 16 vCPUs (AMD EPYC), summing to 13 min.", "BoltzTraP2, band interpolation and Boltzmann transport, 3 runs (18 atoms, 22 bands): from 29 s (205 irreducible k-points) to 37 s (136 irreducible k-points) on 4 vCPUs (AMD EPYC), summing to 95 s.", "BoltzTraP2, band interpolation and search for valleys (18 atoms, 22 bands, 65 irreducible k-points): 3 s on 4 vCPUs (AMD EPYC).", "Together these used 4.5 vCPU-hours."]}}